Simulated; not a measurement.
{"formula": "Sr2Ag4Al3", "space_group": "Fmmm", "property": "optical response and colour of a metal", "method": {"name": "r²SCAN", "program": "dft", "known_error": "In our tests on 21 metals, its reflectance near 633 nm missed the measured one by 4 percentage points in the median, but by 19 to 28 in copper, TiN and AuAl₂, and in an earlier test by 38 in VN."}, "notes": ["The spectrum is that of independent particles, without local fields or spin–orbit coupling. The free electrons' damping isn't calculated, but taken as 0.1 eV. The transitions between bands are smeared by 0.1 eV, and their lifetimes, which would smooth peaks and dips, are left out.", "A reflectance is a flat surface's at normal incidence, and the colour is that of its mirror reflection in daylight. They and ε are means over polarisations. The film is free-standing and has that mean ε, and the sunlight is AM1.5G. The sphere is far smaller than the wavelength, and a value for a range is a mean over photon energy.", "r²SCAN puts the filled d bands of Ag too high, so any transitions from them begin too low, in a true metal by some tenths of an eV.", "The lowest plasmon is taken as the first energy at which ε₁ rises through zero with an ε₂ under 2, or under 5 if that zero is sharp. The strongest peak of energy loss can lie far higher. Over 8 eV ε₁ often grazes zero, so the plasmon can be many eV wide, and another zero could have counted. Its energy hasn't been tested against measurement."], "values": {"unscreened_plasma_energy_of_free_electrons_eV": 4.5, "least_unscreened_plasma_energy_over_polarisations_eV": 4.37, "polarisation_of_plasmon_and_onset": "none, as they are those of the mean ε", "lowest_plasmon_eV": 10.65, "interband_onset_eV": null, "reflectance_percent": {"450 nm": 61, "550 nm": 63, "633 nm": 61, "650 nm": 62}, "permittivity_at_633_nm": {"ε1": -6.9, "ε2": 15}, "interband_ε2": {"0.5 eV": 72, "0.75 eV": 54, "1 eV": 39, "1.25 eV": 26, "1.5 eV": 20, "2 eV": 15, "3 eV": 8.0, "5 eV": 4.3}, "plasmonic_quality_−ε1/ε2_at_633_nm": 0.45, "colour_CIELAB": {"L*": 83, "a*": -1, "b*": 1, "C*": 2}, "sunlight_absorbed_by_an_opaque_piece_percent": 32, "daylight_through_a_10_nm_film_percent": 28, "width_of_hyperbolic_range_eV": 0.0, "absorption_of_a_small_sphere_in_water_um2_per_um3": {"400 to 700 nm": 21, "700 to 1350 nm": 4.8}, "mean_interband_ε2_from_800_to_2500_nm": 41}, "structure": {"cell": {"a": 5.523, "b": 9.929, "c": 14.149}, "sites": [["Sr", "8i", 0, 0, 0.3601], ["Ag", "16m", 0, 0.1797, 0.1628], ["Al", "4a", 0, 0, 0], ["Al", "8e", 0.25, 0.25, 0]], "relaxed_in": "r²SCAN", "starting_structure": "a calculated one from the Alexandria database"}, "ground_state": {"method": "r²SCAN", "program": "dft", "energy_above_hull_meV_per_atom": 78, "magnetic_order": "none"}, "notes_on_the_results": {"notes": ["The free electrons' plasma energy is 4.50 eV (4.4 along a, 4.5 along b and 4.6 along c). With the transitions between bands, the lowest plasmon lies at 10.65 eV, where the mean ε₁ rises through zero and ε₂, with the free electrons' part, is 0.96. By axis, the lowest plasmons are: none under 8 eV along a, 7.20 eV along b and none under 8 eV along c.", "The mean ε₂ of the transitions between bands is already over 1 at 0.3 eV, the lowest energy that is looked at, so no onset is given. A clear window, in which it stays under 1 just above the plasmon, is looked for only where the plasmon lies under 5 eV.", "At 633 nm, depending on the polarisation, it reflects 55% along a, 65% along b and 63% along c, a contrast of 10 points.", "The absorption of a small sphere of it in water has no strong, clear peak between 0.5 and 5 eV, but rises to 120 μm² per μm³ by 5 eV. The sphere's plasmon needs ε₁ near −3.5 and a small ε₂.", "From 7.21 eV to 7.49 eV, ε₁ is negative for one polarisation and positive for another. But to count as hyperbolic it has to be larger in size than ε₂ in both, and no such range is 0.05 eV wide. Within that stretch it comes nearest at 7.40 eV, where ε is −0.56 + 1.8i along a, 0.14 + 2.2i along b and −0.96 + 2.2i along c."]}, "run_times": {"this_property": ["r²SCAN single point with independent-particle optics (9 atoms, 324 k-points, 120 bands, k·p interpolation between the k-points): 2.3 min on 4 vCPUs (AMD EPYC)."]}}